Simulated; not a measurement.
{"step": "cyclo[CCCCH(O)CHCH]* → CCHCHCH(O)CC*", "face": "Mo(321)", "about": "Part of a network of reactions for the thermal atomic layer deposition of Mo on itself. The slab was cut from the crystal at rev-vdW-DF2's lattice (a = 3.149 Å), and is 8.2 Å thick, with its lowest 45% of atoms held. It has narrow (110) terraces, between close-packed steps. In rev-vdW-DF2's tests of this slab with Cl, CO and an adatom, a finer k-mesh than the energies' moved an energy of adsorption by up to 0.02 eV (0.9%), a wider cell (where the site was the same) by 0.010 eV (0.5%), and more held layers by 0.007 eV (0.4%), where the percentages are of those energies' mean size.", "method": "Plane-wave PAW DFT in our DFT code. rev-vdW-DF2 made the structures and vibrations, from starts that learned potentials proposed, and r²SCAN+rVV10, optB88-vdW and RPBE are single points on those structures. optB88-vdW is close kin to rev-vdW-DF2, so their agreement shows little, and RPBE has no dispersion, so it binds large fragments too weakly. A star marks what is adsorbed. Each fragment is alone in its cell on a clean face, where a film that grows is crowded and rough. Energies are electronic, with no zero-point energy unless they say so. The slab is Mo66, with its lowest 30 atoms held, in a cell of 1.11 nm² by 25 Å, with a dipole correction. Its k-mesh is 2×2 shifted for structures and 3×3 for energies, which are extrapolated from a Gaussian smearing of 0.2 eV. Each energy had a search for lower electronic states. rev-vdW-DF2's also tested for a magnet, and the other methods have spin only where it found one. Wavenumbers are with the slab held still, so by the reduced mass the stretch of a bond to one of its atoms is too low, by up to about half where that atom is much the lighter. Reactants and products are each at their lowest found, and apart, from runs that aren't among those timed here. Atoms count as bonded within 1.22 times the sum of their covalent radii plus 0.1 Å, and hollows of different stacking aren't told apart.", "search": "The learned potential PET-MAD began 18 scans and 40 guesses with the bonds half made, and refined the lowest, which it also tried at 24 other places. Another learned potential climbed from 32 copies of the lowest tops. DFT tried 2 of the lowest paths, and a lower one may exist. Moves between sites and conformers are taken to be faster than the step. One calculator jumped between all these structures, which is the likely cause of any warning on its trajectory's energy.", "known_errors": ["Against 15 barriers of small molecules on Ru, Rh, Ir and NiAl, derived from measurements (three are those of functionals that match molecular beams, one of them RPBE), the mean absolute error was 0.41 eV (46% of the mean size) in rev-vdW-DF2, 0.50 (55%) in r²SCAN+rVV10, 0.35 (39%) in optB88-vdW and 0.16 (18%) in RPBE. On average rev-vdW-DF2 put the 7 from the gas 0.56 eV (77%) too low, the 5 splittings on the surface 0.29 eV (31%) too low and the 3 recombinations 0.28 eV (22%) too high. In rev-vdW-DF2, 29 differences between them of over 0.2 eV (0.87 on average) were 58% off, and 86% had the right sign. So rev-vdW-DF2 missed our pass mark (0.2 eV and 25%, with differences under 50% off and 85% right in sign). RPBE met it. Trends between faces are barely tested. No measured case had a halogen, a precursor or a large ligand, or was on Mo or a silicide.", "A random 162 steps were searched again on PET-MAD alone, about three times as hard and from another seed. In rev-vdW-DF2 its top was over 0.1 eV lower (about 14% of a typical barrier) in 24, and that much higher in 11. Only 10 of the lower ones were converged saddles that lead to the products, and those were at most 0.5 eV lower.", "As a test of the program alone, VASP made r²SCAN+rVV10 single points on the same structures for 1099 steps of smaller fragments without spin. Its barriers differed from our DFT code's by a mean 0.004 eV (0.6% of their mean size), and by at most 0.03."], "outcome": "The top is a saddle that was converged on DFT's forces, with a negative curvature along its mode. DFT relaxations from its two sides gave the structures before and after it. Those could stop at 0.05 eV/Å, so either may be a shelf and no true minimum.", "top_above_the_reactants_eV": {"rev-vdW-DF2": 0.66, "r²SCAN+rVV10": 0.69, "optB88-vdW": 0.7, "RPBE": 0.66, "range": "0.04 eV, 6% of their mean size (0.04 eV without RPBE)"}, "reaction_energy_eV": {"rev-vdW-DF2": -0.53, "r²SCAN+rVV10": -0.49, "optB88-vdW": -0.55, "RPBE": -0.49, "range": "0.06 eV, 12% of their mean size (0.06 eV without RPBE)", "signs": "agree"}, "rates": {"about": "By transition-state theory, at kT/h over the highest in free energy of the top and the two sides, with no tunnelling, diffusion or count of equivalent paths. Where two fragments meet, a constant is per site, and is to be multiplied by both coverages. The adsorbate's atoms vibrate harmonically on a rigid slab, with imaginary modes and those under 50 cm⁻¹ raised to that, which understates the entropy of what is loosely bound.", "°C": [200, 300, 400], "forward": {"rev-vdW-DF2_zero_point_change_to_the_top_eV": -0.06, "rev-vdW-DF2_prefactor_over_the_top_at_300_°C_per_s": "5.7e+12", "log10_rate_constant_per_s": {"rev-vdW-DF2": [6.3, 7.5, 8.3], "r²SCAN+rVV10": [6.0, 7.2, 8.1], "optB88-vdW": [5.9, 7.1, 8.0], "RPBE": [6.3, 7.5, 8.3], "range": [0.4, 0.4, 0.3], "range_without_RPBE": [0.4, 0.4, 0.3]}}, "backward": {"rev-vdW-DF2_zero_point_change_to_the_top_eV": -0.03, "rev-vdW-DF2_prefactor_over_the_top_at_300_°C_per_s": "5.7e+12", "log10_rate_constant_per_s": {"rev-vdW-DF2": [0.4, 2.6, 4.1], "r²SCAN+rVV10": [0.5, 2.7, 4.2], "optB88-vdW": [-0.2, 2.1, 3.7], "RPBE": [0.9, 3.0, 4.5], "range": [1.1, 0.9, 0.8], "range_without_RPBE": [0.7, 0.6, 0.5]}}}, "in_rev-vdW-DF2": {"apart": {"cyclo[CCCCH(O)CHCH]*": "O to 2 Mo; C to 1 Mo (×2); C to 4 Mo; C to 3 Mo (×2); C to 2 Mo", "CCHCHCH(O)CC*": "C to 4 Mo (×2); C to 3 Mo; O to 1 Mo; C to 2 Mo; C to 1 Mo"}, "along_the_path": {"before": {"eV_against_the_top_on_the_structures_mesh": -0.58, "parting_C5–C6_Å": 1.42, "bonded": "O to 2 Mo; C to 1 Mo (×2); C to 4 Mo; C to 3 Mo; C to 2 Mo (×2)"}, "top": {"eV_against_the_top_on_the_structures_mesh": 0.0, "parting_C5–C6_Å": 2.06, "bonded": "O to 2 Mo; C to 1 Mo (×2); C to 4 Mo (×2); C to 3 Mo; C to 2 Mo"}, "after": {"eV_against_the_top_on_the_structures_mesh": -0.02, "parting_C5–C6_Å": 2.28, "bonded": "O to 2 Mo; C to 1 Mo (×2); C to 4 Mo (×2); C to 3 Mo; C to 2 Mo"}}, "at_the_top": {"bonds_to_the_slab_Å": {"O1–Mo(s)": [2.08, 2.18], "C2–Mo(s)": [2.41], "C4–Mo(s)": [2.27, 2.3, 2.36, 2.64], "C5–Mo(s)": [2.04, 2.09, 2.18], "C6–Mo(s)": [2.16, 2.23, 2.25, 2.46], "C7–Mo(s)": [2.15], "C9–Mo(s)": [2.36, 2.41]}, "own_bonds_Å": {"O1–C2": 1.48, "C2–C4": 1.52, "C4–C5": 1.41, "C6–C7": 1.47, "C2–C9": 1.58, "C7–C9": 1.5}, "bader_charge_e": -2.98, "bader_charges_e": {"O1": -1.05, "C2": 0.4, "C4": -0.51, "C5": -0.74, "C6": -0.74, "C7": -0.19, "C9": -0.3}, "work_function_eV": {"clean": 4.45, "with_it": 4.22}, "d_band_centre_of_the_bonded_atoms_when_clean_eV": -0.2, "largest_move_of_a_slab_atom_Å": 0.26, "wavenumbers_cm-1": "138i 219 241 280 327 337 406 415 435 448 483 498 552 615 665 719 772 840 893 941 995 1052 1100 1195 1210 1240 1274 2901 3005 3021", "structure_Å": "O1 0.00 0.00 1.53; C2 -0.13 1.47 1.64; H3 0.47 1.79 2.51; C4 0.29 2.17 0.36; C5 0.03 3.55 0.27; C6 -2.00 3.89 0.33; C7 -2.19 3.20 1.61; H8 -2.64 3.73 2.45; C9 -1.66 1.82 1.84; H10 -2.02 1.40 2.79; Mo(s) -1.45 0.21 0.06; Mo(s) 0.77 -1.46 0.10; Mo(s) -1.12 2.79 -1.43; Mo(s) 0.88 1.00 -1.50; Mo(s) 1.85 3.45 -0.74; Mo(s) -0.26 5.40 -0.55; Mo(s) -3.12 4.74 -1.31; Mo(s) -3.27 2.07 0.13"}}, "run_times": ["a search for a fragment's poses with the learned potential PET-MAD (76 atoms): 1,116 s on 16 vCPUs (Intel Xeon).", "a search for a step's saddles with the learned potential PET-MAD (76 atoms): 382 s on 16 vCPUs (AMD EPYC).", "rev-vdW-DF2 search for a saddle and its ends in our DFT code, with the learned potential PET-MAD choosing the steps (76 atoms): 1,185 s on 16 vCPUs (Intel Xeon).", "rev-vdW-DF2 relaxation of a slab in our DFT code (66 atoms): 29 s on 16 vCPUs (AMD EPYC).", "rev-vdW-DF2 single point on a slab in our DFT code, with a search for lower electronic states, 3 runs (66 to 76 atoms): 16 to 621 s each on 16 vCPUs (AMD EPYC, Intel Xeon).", "r²SCAN+rVV10 single point on a slab in our DFT code, with a search for lower electronic states, 2 runs (66 to 76 atoms): 117 to 519 s each on 16 vCPUs (AMD EPYC, Intel Xeon).", "optB88-vdW single point on a slab in our DFT code, with a search for lower electronic states, 2 runs (66 to 76 atoms): 36 to 111 s each on 16 vCPUs (AMD EPYC, Intel Xeon).", "RPBE single point on a slab in our DFT code, with a search for lower electronic states, 2 runs (66 to 76 atoms): 34 to 50 s each on 16 vCPUs (AMD EPYC).", "searches for saddles and their ends with a learned potential, and not DFT (76 atoms): 18 s on one shared H100.", "rev-vdW-DF2 force constants of an adsorbate by finite differences in our DFT code, 2 runs (76 atoms): 535 to 671 s each on 16 vCPUs (AMD EPYC, Intel Xeon)."]}